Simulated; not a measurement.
{"formula": "C5H2F4N2", "space_group": "P2_1/c", "property": "orbital make-up of the electronic states", "method": {"name": "r²SCAN+rVV10, with Löwdin's projections of the states", "program": "our DFT code", "known_error": "In our tests on 61 crystals, our DFT code and VASP agreed within 0.05 eV on a centre and 1 point on a share nine times in ten, but another choice of orbitals often changes a share by 10 to 60% of itself, and typically moves a centre by 0.1 eV, or by 0.3 for an early metal's d and 0.7 for a metal's p."}, "notes": ["Our DFT code projects the states on free atoms' orbitals, made orthogonal by Löwdin's method, and our own script averages over energy, so counts and shares are approximate.", "A shell's centre is the mean energy of the middle 80% of its filled states, over all its element's atoms, and its marks are the means around their 10% and 90% points. Its count includes its share of the bonds, so a formally empty shell has one too.", "Energies are from the valence-band top, and states are counted down to −12 eV. A shell may have gaps between its marks, so its centre is a mean and needn't be a level. Weight in a distant band can pull a mark far out, and the centre too.", "The shares of the highest filled and the lowest empty state are means over any states that are degenerate with them. Those within 0.3 eV can differ, since a flatter band nearby can outweigh that state.", "The rest of the states lies in shells that aren't named, such as most elements' outer s, or in no orbital, as between the atoms.", "The remaining notes are on the crystal's structure and ground state.", "In a crystal of molecules, the gap in r²SCAN+rVV10 was typically 35 to 45% narrower than by G₀W₀ in our tests."], "caution": "Some of these results are doubtful; see the notes after them.", "structure": {"cell": {"a": 5.94, "b": 13.038, "c": 7.101, "beta": 97.33}, "sites": [["C", "4e", 0.0379, 0.0886, 0.2068], ["C", "4e", 0.0804, 0.1912, 0.1873], ["C", "4e", 0.158, 0.5568, 0.2173], ["C", "4e", 0.2354, 0.7372, 0.1914], ["C", "4e", 0.2945, 0.637, 0.165], ["H", "4e", 0.1026, 0.0991, 0.7268], ["H", "4e", 0.3561, 0.0617, 0.6499], ["N", "4e", 0.0516, 0.7345, 0.7637], ["N", "4e", 0.2078, 0.042, 0.6942], ["F", "4e", 0.1801, 0.0167, 0.1559], ["F", "4e", 0.2656, 0.2205, 0.113], ["F", "4e", 0.3669, 0.6881, 0.6382], ["F", "4e", 0.4805, 0.6136, 0.0833]], "relaxed_in": "r²SCAN+rVV10", "starting_structure": "a measured one from the Crystallography Open Database"}, "values": {"filled_shells": {"C 2p": {"electrons_per_atom": 2.2, "centre_eV": -6.34, "lower_mark_eV": -11.0, "upper_mark_eV": -0.6}, "H 1s": {"electrons_per_atom": 0.5, "centre_eV": -7.91, "lower_mark_eV": -11.0, "upper_mark_eV": -5.7}, "N 2p": {"electrons_per_atom": 3.9, "centre_eV": -5.12, "lower_mark_eV": -10.4, "upper_mark_eV": -0.7}, "F 2p": {"electrons_per_atom": 5.3, "centre_eV": -6.34, "lower_mark_eV": -9.6, "upper_mark_eV": -3.8}}, "shares_within_0.3_eV_of_the_valence_band_top_percent": {"N 2p": 52, "C 2p": 37, "F 2p": 9, "the rest": 2}, "shares_within_0.3_eV_of_the_conduction_band_bottom_percent": {"C 2p": 59, "N 2p": 31, "F 2p": 3, "the rest": 6}, "shares_of_the_highest_filled_state_percent": {"N 2p": 55, "C 2p": 35, "F 2p": 8, "the rest": 2}, "shares_of_the_lowest_empty_state_percent": {"C 2p": 60, "N 2p": 32, "F 2p": 3, "the rest": 6}}, "ground_state": {"method": "r²SCAN+rVV10", "program": "our DFT code", "energy_above_hull_meV_per_atom": 248, "magnetic_order": "none"}, "notes_on_the_results": {"notes": ["What a shell has below the lowest energy that is counted, as in the 2s bands of N, O and F, is left out, so its count can be short. That limit may run through a band here, so the marks and centres of C 2p, H 1s and N 2p may depend on it.", "The remaining notes are on the crystal's structure and ground state.", "Its volume ends 10% smaller than in the measured structure from which it began. The calculation leaves out thermal and zero-point expansion."]}, "run_times": {"this_property": ["Our DFT code, r²SCAN+rVV10 single point with density of states (52 atoms, 60 k-points, 400-point k-mesh for the density of states): 2.6 min on 16 vCPUs (Intel Xeon)."]}}